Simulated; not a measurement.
{"property": "migration barrier of a dopant or an impurity", "host": "Cu", "host_structure": "fcc", "guest": "F", "defect": "interstitial F", "definition": "The highest point of the lowest path that was found on which the guest can travel without end in at least one direction, counted from the defect's lowest form (a form is a relaxed local minimum). As for diffusion in equilibrium, the path needn't pass through that form, though a guest that starts there has to get out of it first. The guest may take a host atom's site while that atom stays beside it (within 3.3 Å for the lowest form, unless the path has a lower one, and about 4.7 Å on the way). It leaves out the energy to form the defect, and any trapping at others.", "method": "Plane-wave PAW DFT in our DFT code, on the host's r²SCAN lattice, with the supercell fixed and all atoms free. Forms were relaxed from many starts and joined by climbing-image elastic bands, in r²SCAN at 420 eV, in 108 sites with 2×2×2 k-points. In all it took 13 relaxations and 10 bands in r²SCAN. r²SCAN's barrier is from single points on the deciding structures, at 520 eV with 4×4×4 k-points. It has no spin polarisation. There is no zero-point, thermal, spin–orbit or added dispersion term.", "known_errors": "r²SCAN missed 13 measured barriers of H, C, N and O in elemental metals by 0.18 eV on average (at worst 0.60 too high). No compound was checked. The search can miss a lower form or path. A second one, with other random starts and twice the effort, moved 3 of 97 barriers by over 0.1 eV. VASP, on the same structures, came within 0.02 eV of 18 r²SCAN barriers of closed-shell defects in hosts with a gap, on average, and 0.11 at worst.", "migration_barrier_eV": {"r2SCAN": 0.2}, "r2SCAN_barrier_is_for_travel": "in all three dimensions", "directions": {"about": "These are r²SCAN's as relaxed, and those by extent count from form A. Directions and planes are in the conventional cell, and stand for their equivalents, which together may span more dimensions than one path does. All but the lowest had a lighter search, and so are upper bounds.", "r2SCAN_barriers_by_extent_of_travel_eV": {"in all three dimensions": 0.17}}, "path": {"about": "Structures and energies here are r²SCAN's as relaxed, before the final single points, and energies count from form A. A letter stands for all of a form's copies by symmetry, and a hop may be taken either way. Up to five of the lowest forms are listed, with those on the path. Other atoms than those named may lie well off their sites.", "forms": {"A": {"r2SCAN_energy_eV": 0.0, "is": "F between the sites. Nearest to the guest are 4 Cu at 1.93 Å."}, "B": {"r2SCAN_energy_eV": -0.08, "is": "F between the sites. Nearest to the guest are 6 Cu at 2.06 Å."}}, "hops": [{"hop": 1, "between": ["B", "A"], "largest_moves": "F by 1.5 Å", "r2SCAN_energies_along_it_eV": [-0.08, 0.03, 0.17, 0.1, 0.0], "is_the_highest": true}], "a_sequence_of_hops_that_repeats": [1, 1], "at_the_highest_saddle": "Nearest to the guest are 3 Cu at 1.91 Å and 1 Cu at 2.30 Å."}, "r2SCAN_as_relaxed_by_sites_in_the_supercell_eV": {"108": 0.25}, "structures": {"about": "The cells are the host's r²SCAN ones. The atoms are those within 4.5 Å of the guest, in Å from it, as r²SCAN relaxed them. The saddle needn't lie beside the lowest form.", "space_group": "Fm-3m (225)", "conventional_cell_ang": [[3.577, 0.0, 0.0], [0.0, 3.577, 0.0], [0.0, 0.0, 3.577]], "supercell_ang": [[0.0, 0.0, 10.73], [10.73, 0.0, 0.0], [0.0, 10.73, 0.0]], "lowest_form": ["F 0.00 0.00 0.00", "Cu -1.11 -1.12 -1.12", "Cu -1.11 1.12 1.12", "Cu 1.12 -1.11 1.11", "Cu 1.12 1.11 -1.11", "Cu -2.71 -0.91 0.91", "Cu -2.71 0.91 -0.91", "Cu -0.90 -2.72 0.91", "Cu -0.90 -0.91 2.72", "Cu -0.90 0.91 -2.72", "Cu -0.90 2.72 -0.91", "Cu 0.91 -2.72 -0.91", "Cu 0.91 0.91 2.72", "Cu 0.91 -0.91 -2.72", "Cu 0.91 2.72 0.91", "Cu 2.72 -0.91 -0.91", "Cu 2.72 0.91 0.91", "Cu -2.75 -2.76 -0.89", "Cu -2.75 0.90 2.76", "Cu -2.75 -0.89 -2.76", "Cu -2.75 2.76 0.89", "Cu 0.90 -2.76 2.76", "Cu 0.90 2.76 -2.76", "Cu -0.89 -2.76 -2.76", "Cu -0.89 2.76 2.76", "Cu 2.76 -2.76 0.89", "Cu 2.76 0.89 -2.76", "Cu 2.76 -0.89 2.76", "Cu 2.76 2.76 -0.89"], "highest_saddle": ["F 0.00 0.00 0.00", "Cu -0.68 -0.68 1.66", "Cu -0.68 1.66 -0.68", "Cu 1.66 -0.68 -0.68", "Cu 1.33 1.33 1.33", "Cu -2.38 -0.53 -0.53", "Cu -0.53 -2.38 -0.53", "Cu -0.53 -0.53 -2.38", "Cu -2.34 1.29 1.29", "Cu 1.29 -2.34 1.29", "Cu 1.29 1.29 -2.34", "Cu -0.52 1.30 3.09", "Cu -0.52 3.09 1.30", "Cu 1.30 3.09 -0.52", "Cu 1.30 -0.52 3.09", "Cu 3.09 1.30 -0.52", "Cu 3.09 -0.52 1.30", "Cu -2.35 -2.35 1.28", "Cu -2.35 1.28 -2.35", "Cu 1.28 -2.35 -2.35", "Cu -2.30 -2.30 -2.30", "Cu -2.41 3.16 -0.52", "Cu -2.41 -0.52 3.16", "Cu -0.52 -2.41 3.16", "Cu -0.52 3.16 -2.41", "Cu 3.16 -2.41 -0.52", "Cu 3.16 -0.52 -2.41", "Cu -4.10 -0.52 1.29", "Cu -4.10 1.29 -0.52", "Cu -0.52 1.29 -4.10", "Cu -0.52 -4.10 1.29", "Cu 1.29 -4.10 -0.52", "Cu 1.29 -0.52 -4.10"]}, "warnings_in_any_run_including_those_set_aside": {"cutoff_below_recommended": "The cutoff of 420 eV is below the recommended 500 eV.", "neb_end_point": "The last end point is at least 0.074 eV higher than another geometry on the same side of the energy maximum, so the barrier from this end point is underestimated."}, "run_times": ["a stretch of the search, which is many r²SCAN relaxations and elastic bands, in our DFT code, 2 runs (109 atoms): 3,833 to 6,461 s each on 16 vCPUs (AMD EPYC).", "r²SCAN single point, at the higher cutoff and on the finer mesh, in our DFT code, 3 runs (109 atoms): 308 to 386 s each on 16 vCPUs (AMD EPYC)."]}